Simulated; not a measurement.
{"formula": "La3MgAlS7", "space_group": "P6_3", "property": "surface energy and band edges", "of": {"face": "(1 0 -1 0)", "termination": "half a plane of Mg, with S at 0.79 Å beneath it as cut"}, "method": {"name": "r²SCAN on a slab, with HSE06 for the band edges that are marked so", "program": "dft", "known_error": "In our tests on ten faces, ionisation energies were on average 0.4 eV off in HSE06 and 0.8 in r²SCAN, and up to 1.1 and 1.7 too low (MgO), and seven faces' affinities 0.3 and 0.4 eV off on average, and up to 0.9 and 1.2; the surface energy is untested."}, "notes": ["The cut leaves half of one plane on each side, and a face that ends in a whole plane can have very different values.", "The cut breaks 9.6 La–S (2.95 to 3.05 Å) and 9.6 Mg–S (2.57 to 2.62 Å) bonds per nm², for the two new faces together.", "The slab is bare and stoichiometric. A learned potential (PET-OMat) chose its cut and starting positions, from which r²SCAN relaxed it, with its middle held. A reconstruction may have been missed.", "The remaining notes are on the crystal's structure and ground state.", "The gap in r²SCAN is typically 20 to 30% too narrow, by our tests."], "values": {"surface_energy_J_per_m2": 0.83, "ionisation_energy_eV": 5.1, "electron_affinity_eV": 2.31, "ionisation_energy_hse06_eV": 5.43, "electron_affinity_hse06_eV": 2.07, "gap_at_face_eV": 2.78, "tensile_surface_stress_averaged_over_directions_N_per_m": 0.0, "outer_atoms_move_out_from_slab_middle_A": {"Mg": -0.38}}, "structure": {"cell": {"a": 10.251, "c": 6.116}, "sites": [["La", "6c", 0.1396, 0.376, 0], ["Mg", "2a", 0, 0, 0.2909], ["Al", "2b", "1/3", "2/3", 0.4201], ["S", "2b", "1/3", "2/3", 0.7834], ["S", "6c", 0.0886, 0.234, 0.5473], ["S", "6c", 0.1031, 0.5833, 0.2743]], "relaxed_in": "r²SCAN", "starting_structure": "a calculated one from the Materials Project", "slab": {"atoms": 72, "thickness_A": 26.6, "surface_cell": {"a": 6.12, "b": 10.25, "gamma": 90.0}}}, "ground_state": {"method": "r²SCAN", "program": "dft", "energy_above_hull_meV_per_atom": 0, "magnetic_order": "none"}, "notes_on_the_results": {"notes": ["Another cut of this face gives 0.82 J/m²."]}, "run_times": {"this_property": ["The learned potential PET-OMat, first guess at the structure, which DFT may not use (24 atoms): 8 s on 4 vCPUs (Intel Xeon).", "The learned potential PET-OMat, screening and relaxations of candidate slabs, 5 runs (at most 128 atoms): from 66 s (1 face) to 11 min (13 faces) on 16 vCPUs, summing to 18 min.", "r²SCAN relaxation in a fixed cell (48 atoms, 3 k-points, cell with vacuum, 5 steps): 2.5 min on 4 vCPUs (Intel Xeon Platinum 8488C).", "r²SCAN relaxation in a fixed cell, 4 runs (cell with vacuum): from 34 s (48 atoms, 6 k-points, 5 steps) to 61 s (72 atoms, 6 k-points, 6 steps) on 16 vCPUs (AMD EPYC), summing to 3.4 min.", "r²SCAN relaxation in a fixed cell (48 atoms, 6 k-points, cell with vacuum, 5 steps): 5 s on one H100 GPU.", "r²SCAN single point, 8 runs: from 18 s (24 atoms, 16 k-points) to 89 s (48 atoms, 8 k-points, cell with vacuum) on 4 vCPUs, summing to 6.5 min.", "r²SCAN single point, 12 runs: from 21 s (48 atoms, 4 k-points, cell with vacuum) to 12 min (120 atoms, 25 k-points, cell with vacuum) on 16 vCPUs (AMD EPYC), summing to 25 min.", "r²SCAN single point with band energies, 3 runs (72 atoms, 8 k-points, bands at 14 k-points, cell with vacuum): 1.7 to 2.4 min each on 16 vCPUs (AMD EPYC), summing to 6.0 min.", "r²SCAN single point with band energies, 2 runs (24 atoms, bands at 1 k-point): 19 s (16 k-points) and 25 s (36 k-points) on 4 vCPUs (AMD EPYC).", "HSE06 single point with band energies (24 atoms, 36 k-points, bands at 1 k-point): 58 s on 32 vCPUs (AMD EPYC).", "HSE06 single point, 3 runs (48 atoms, cell with vacuum): from 9.0 min (2 k-points) to 17 min (4 k-points) on 16 vCPUs (AMD EPYC), summing to 43 min.", "Together these used 27 vCPU-hours and 5 s of an H100.", "These runs were for 6 cuts of its faces together."]}}